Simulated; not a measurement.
{"formula": "Sr2MnS3", "space_group": "Pnma", "property": "Bader charges", "method": {"name": "r²SCAN, with Bader's analysis of the density", "program": "our DFT code", "known_error": "In our tests on over 100 crystals, our DFT code's and VASP's mean charges of an element differed by 0.01 e in the median, and by about 0.3 e at most, in perchlorates, where our DFT code's match a calculation with all the electrons."}, "notes": ["Sites are numbered by element in the order of the structure's list, and are given only where an element's atoms differ by 0.05 e or more.", "A Bader charge is not an oxidation state: in a salt it's usually smaller, and in an alloy it also counts how the atoms share the space.", "Our own script averages the atoms' charges, and gives any maximum of the density on a bond between two like atoms of a non-metal or metalloid to those atoms.", "The remaining notes are on the crystal's structure and ground state.", "r²SCAN can choose the wrong magnetic order, or give one to a crystal that really has none."], "caution": "The crystal's structure or ground state is in some doubt; see the notes after the results.", "values": {"mean_charges_e": {"Sr": 1.54, "Mn": 1.13, "S": -1.4}, "charges_of_unlike_sites_e": {"S1": -1.37, "S2": -1.43, "S3": -1.42}, "mean_basin_volumes_Å3": {"Sr": 18.9, "Mn": 13.1, "S": 31.2}}, "structure": {"cell": {"a": 8.506, "b": 4.123, "c": 16.503}, "sites": [["Sr", "4c", 0.0828, 0.25, 0.2156], ["Sr", "4c", 0.235, 0.25, 0.9576], ["Mn", "4c", 0.1194, 0.25, 0.6315], ["S", "4c", 0.0131, 0.25, 0.4015], ["S", "4c", 0.1789, 0.25, 0.7733], ["S", "4c", 0.3741, 0.25, 0.5726]], "relaxed_in": "r²SCAN", "starting_structure": "a calculated one from the Alexandria database"}, "ground_state": {"method": "r²SCAN", "program": "our DFT code", "energy_above_hull_meV_per_atom": 21, "magnetic_order": "antiferromagnetic"}, "notes_on_the_results": {"notes": ["The remaining notes are on the crystal's structure and ground state.", "Without a U, the gap in r²SCAN of a compound with moments on an open d shell can be several times too narrow."]}, "run_times": {"this_property": ["Our DFT code, r²SCAN single point with Bader charges (48 atoms, 48 k-points, spin-polarised): 3.3 min on 16 vCPUs (AMD EPYC)."]}}